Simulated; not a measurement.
{"formula": "Y2CuO4", "space_group": "Cmce", "property": "Raman spectrum", "method": {"name": "harmonic modes at Γ, from force constants by displacements in r²SCAN", "program": "The DFT code, with our own scripts for the modes and their symmetries", "known_error": "In our tests on 11 magnets with a gap, ten of them with a U, half of 62 measured Raman lines were met within 1.2%, and nine in ten within 3.8%."}, "notes": ["Only a few kinds of bond are examined in naming a mode's motion, so it may also stretch others.", "Scattering by magnons is left out.", "Wavevectors q are in the reciprocal axes of the conventional cell.", "The remaining notes are on the crystal's structure and ground state.", "r²SCAN can choose the wrong magnetic order, or give one to a crystal that really has none."], "caution": "Some of these results are doubtful; see the notes after them.", "values": {"lines_allowed_by_symmetry": 18, "strongest_line_cm-1": null, "strongest_line_percent_of_area": null, "strongest_line_efficiency_1e-9_per_cm_per_sr": null, "total_efficiency_1e-9_per_cm_per_sr": null, "lines": [{"frequency_cm-1": 122, "symmetry": "B1g", "kinetic_energy_and_motion": "Y 77%, O 23%"}, {"frequency_cm-1": 164, "symmetry": "B2g", "kinetic_energy_and_motion": "Y 96%"}, {"frequency_cm-1": 174, "symmetry": "B1g", "kinetic_energy_and_motion": "Y 99%"}, {"frequency_cm-1": 203, "symmetry": "B3g", "kinetic_energy_and_motion": "Y 98%"}, {"frequency_cm-1": 211, "symmetry": "Ag", "kinetic_energy_and_motion": "O 77%, Y 23%"}, {"frequency_cm-1": 251, "symmetry": "B2g", "kinetic_energy_and_motion": "Y 86%"}, {"frequency_cm-1": 269, "symmetry": "B1g", "kinetic_energy_and_motion": "O 78%, Y 22%"}, {"frequency_cm-1": 298, "symmetry": "Ag", "kinetic_energy_and_motion": "O 57%, Y 43%"}, {"frequency_cm-1": 329, "symmetry": "B2g", "kinetic_energy_and_motion": "O 83%, Y 17%"}, {"frequency_cm-1": 345, "symmetry": "B3g", "kinetic_energy_and_motion": "O 99%"}, {"frequency_cm-1": 347, "symmetry": "Ag", "kinetic_energy_and_motion": "O 67%, Y 33%"}, {"frequency_cm-1": 373, "symmetry": "Ag", "kinetic_energy_and_motion": "O 99%; stretches Cu–O"}, {"frequency_cm-1": 393, "symmetry": "B1g", "kinetic_energy_and_motion": "O 99%"}, {"frequency_cm-1": 440, "symmetry": "B3g", "kinetic_energy_and_motion": "O 100%"}, {"frequency_cm-1": 536, "symmetry": "B3g", "kinetic_energy_and_motion": "O 100%; stretches Cu–O"}, {"frequency_cm-1": 541, "symmetry": "B2g", "kinetic_energy_and_motion": "O 99%"}, {"frequency_cm-1": 541, "symmetry": "B1g", "kinetic_energy_and_motion": "O 99%"}, {"frequency_cm-1": 622, "symmetry": "B3g", "kinetic_energy_and_motion": "O 99%"}], "optical_modes_by_where_symmetry_allows_them": {"Raman": "4Ag + 5B1g + 4B2g + 5B3g", "infrared": "7B1u + 6B2u + 4B3u", "neither Raman nor infrared": "4Au"}}, "structure": {"cell": {"a": 11.765, "b": 5.454, "c": 5.451}, "sites": [["Y", "8d", 0.3467, 0, 0], ["Cu", "4a", 0, 0, 0], ["O", "8e", 0.25, 0.2416, 0.25], ["O", "8f", 0, 0.2058, 0.7064]], "relaxed_in": "r²SCAN", "starting_structure": "a calculated one from the Materials Project"}, "ground_state": {"method": "r²SCAN", "program": "dft", "energy_above_hull_meV_per_atom": 19, "magnetic_order": "antiferromagnetic"}, "notes_on_the_results": {"notes": ["The lines' areas aren't calculated. The DFT code gives a magnet's only in a GGA, and in PBEsol without a U this one has no gap, or almost none.", "Its harmonic spectrum, by frozen waves, has a mode of 25i cm⁻¹ at the zone-boundary point q = (1, 0, 0), so the crystal may distort at 0 K, and all of this is for the undistorted structure.", "The remaining notes are on the crystal's structure and ground state.", "An estimate puts this formula's other structure higher. It rests on a stored DFT result in the DFT code's r²SCAN+rVV10, shifted by a fit to the scale of the DFT code's r²SCAN. Only the shift depends on a structure that a learned potential relaxed.", "Without a U, the gap in r²SCAN of a compound with moments on an open d shell can be several times too narrow."]}, "run_times": {"this_property": ["r²SCAN finite-difference Γ-point phonons with their ground state (14 atoms, 128 k-points, spin-polarised): 11 min on 16 vCPUs (AMD EPYC).", "PBEsol single point (14 atoms, 75 k-points, spin-polarised): 21 s on 4 vCPUs (Intel Xeon).", "Together these used 2.9 vCPU-hours."]}}